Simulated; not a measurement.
{"formula": "Co5Zn", "space_group": "P-62m", "property": "magnetocrystalline anisotropy and orbital moments", "method": {"name": "r²SCAN with spin–orbit coupling, in the projected form, by second variation, summed by tetrahedra, without the spins' canting", "program": "dft", "known_error": "On 20 ferromagnetic metals in our tests, given their measured structures and orders, it had the measured easy direction for 16 and the anisotropy constant within a factor of two for 10, but another order can reverse its sign. r²SCAN has no unique form for spins that can tilt. On 60 random magnets with small cells, in the DFT code but with smearing, older PAW data and coarser k-meshes, the spin–orbit part in its multicollinear form, which we trust less, differed from the projected form's by a median of 21%, and had the other sign for 6."}, "notes": ["The anisotropy field is 2K/M, the magnetic hardness is √(K/μ₀M²), and the bound on the energy product is for a coercivity as large as that field.", "The anisotropy is for 0 K, and includes the dipolar energy. We haven't tested the orbital moments against measurements.", "An element's sites are numbered as they come in the structure.", "The remaining notes are on the crystal's structure and ground state.", "r²SCAN puts the magnetic metals Cr, Fe and Co too low in energy beside many of their compounds, so one that has been made can seem unstable, most of all where that element is among its competing phases.", "r²SCAN can give a metal moments that are too large, or that the real one lacks, and can choose the wrong order."], "values": {"anisotropy_constant_MJ_per_m3": 1.65, "anisotropy_energy_meV_per_magnetic_atom": 0.14, "easy_axis": "c", "direction_is_clear_of_the_k_point_error": true, "anisotropy_field_T": 2.7, "magnetic_hardness_parameter": 0.94, "bound_on_the_energy_product_kJ_per_m3": 464, "spin_magnetisation_T": 1.53, "orbital_moments_μB": {"spins along c": {"Co1": 0.09, "Co2": 0.084}, "spins along a": {"Co1": 0.078, "Co2": 0.078}}}, "structure": {"cell": {"a": 4.32, "c": 4.091}, "sites": [["Co", "2c", "1/3", "2/3", 0], ["Co", "3g", 0.3375, 0, 0.5], ["Zn", "1a", 0, 0, 0]], "relaxed_in": "r²SCAN", "starting_structure": "a calculated one from the Alexandria database"}, "ground_state": {"method": "r²SCAN", "program": "dft", "energy_above_hull_meV_per_atom": 63, "magnetic_order": "ferromagnetic"}, "notes_on_the_results": {"notes": ["Spin–orbit coupling is added to the collinear state by second variation. In r²SCAN the spin moments within atomic spheres are Co1 1.85, Co2 1.89, Zn −0.06 μB.", "The easy axis is c. Spins at right angles to it, along a, cost 0.136 meV per magnetic atom more, so K = 1.65 MJ/m³, to within about 0.08 from the k-points and how they are summed.", "In meV per magnetic atom, the energy along a less that along c is made of +0.133 from spin–orbit coupling in second variation with smearing, +0.004 from removing the smearing and +0.000 from the dipolar fields between the atoms (without a sample's shape). Half the change in each element's spin–orbit energy is Co +0.132, Zn +0.001. That splits what two elements cause together equally between them, and would add up to the first part if second order were exact.", "Orbital moments are means over a site's atoms, projected on orthogonalised (Löwdin) atomic orbitals, in second variation, and positive where parallel to the atom's spin.", "The dipolar part is summed over the spin density of the run without spin–orbit coupling. It leaves out each atom's field on itself, taking an atom to be all the points that lie nearest to it.", "In its projected form, r²SCAN sees the spin density only along the direction that is being tested, so a tilt of the spins away from that direction has no exchange field. Symmetry lets the spins cant when they lie along some of these directions. The projected form leaves out the energy of that canting, which can exceed the whole anisotropy, and reverse its sign.", "The finest k-mesh has 5,832 points. The directions' energies are summed on it by tetrahedra, which have no smearing but converge more slowly with the k-mesh. The density, the spin and orbital moments and the elements' shares have a Gaussian smearing of 0.1 eV. The PAW data and the cutoff, of 561 eV, are the defaults of the DFT code."]}, "run_times": {"this_property": ["r²SCAN single point (6 atoms, 9×9×9 k-mesh, spin-polarised): 14 s on 4 vCPUs (Intel Xeon).", "NumPy and SciPy, dipolar sum over the spin density: 2 s on 4 vCPUs (Intel Xeon).", "r²SCAN single point with force-theorem magnetic anisotropy, continued from the converged state (6 atoms, 9×9×9 k-mesh, 18×18×18 k-mesh for the non-self-consistent bands, spin-polarised): 1.8 min on 4 vCPUs (Intel Xeon).", "Together these used 8.3 vCPU-minutes."]}}